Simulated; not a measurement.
{"formula": "Ac2Be2SiO7", "space_group": "P-42_1m", "property": "relaxed structure and formation energy", "method": {"name": "r²SCAN", "program": "dft", "known_error": "On oxides and halides in our tests, it missed measured formation enthalpies by 0.07 eV per atom and volumes by 1% on average."}, "notes": ["A learned potential took the relaxation's first steps, and DFT finished it. No distortion of lower symmetry was looked for, except any that an order of spins or orbitals brings, so the crystal may be unstable against one.", "The values with spin–orbit coupling rest on a further run, with no atom moved. All the others leave it out.", "The hull is built from a list of measured and predicted phases of these elements, in the same method. Most of those were relaxed by a learned potential and then loosely by DFT, which in a few left the potential's cell as it was.", "A label such as O1 counts that element's sites, in the structure's order.", "The formation energy is relative to hcp Be, fcc Ac, diamond Si and O₂ molecules.", "Our list of phases has no other structure of this formula, so none was compared.", "Actinium has no stable isotope, so this crystal is radioactive.", "The gap in r²SCAN is typically 20 to 30% too narrow, by our tests."], "values": {"formation_energy_eV_per_atom": -3.359, "energy_above_hull_meV_per_atom": 28, "cohesive_energy_eV_per_atom": 6.63, "band_gap_eV": 4.9, "gap_is_direct": true, "least_direct_gap_eV": 4.9, "density_g_per_cm3": 6.72, "volume_Å3_per_atom": 12.61, "magnetic_order": "none", "formation_energy_with_spin_orbit_eV_per_atom": -3.357, "band_gap_with_spin_orbit_eV": 4.82, "least_direct_gap_with_spin_orbit_eV": 4.82, "dimensions_of_bonding": 3, "is_polar": false, "nearest_neighbours_Å": {"Be–O": 1.57, "Si–O": 1.65, "Ac–O": 2.43}, "neighbours": {"Be": "4 O (2 at 1.57 and 2 at 1.81 Å, the nearest two 118° apart) [BeO₄ tetrahedron, uneven bonds, angles 103 to 118°]", "Ac": "8 O at 2.43 to 2.80 Å [distorted AcO₈ square antiprism]", "Si": "4 O at 1.65 Å [SiO₄ tetrahedron, angles 107 to 114°]", "O1": "2 Be at 1.57 Å (131° apart) and 2 Ac at 2.51 Å", "O2": "1 Be at 1.57 Å and 3 Ac (1 at 2.43 and 2 at 2.59 Å)", "O3": "1 Si at 1.65 Å, 1 Be at 1.81 Å and 2 Ac at 2.60 and 2.80 Å"}, "shortest_distances_of_other_pairs_Å": {"Be–Be": 2.87, "Be–Si": 3.03, "Be–Ac": 3.25, "Ac–Ac": 3.58, "Ac–Si": 3.82}, "lowest_mixture_of_other_formulas": [{"formula": "Ac2SiO5", "space_group": "P2_1/c", "share_of_atoms": 0.667, "formation_energy_eV_per_atom": -3.591, "structure_is_by_analogy": true}, {"formula": "BeO", "space_group": "P6_3mc", "share_of_atoms": 0.333, "formation_energy_eV_per_atom": -2.978, "structure_is_from": "the Materials Project"}], "energy_above_that_mixture_meV_per_atom": 28}, "structure": {"cell": {"a": 7.737, "c": 5.056}, "sites": [["Be", "4e", 0.1312, 0.6312, 0.0283], ["Ac", "4e", 0.3364, 0.8364, 0.4942], ["Si", "2a", 0, 0, 0], ["O", "2c", 0, 0.5, 0.1564], ["O", "4e", 0.1396, 0.6396, 0.7191], ["O", "8f", 0.0715, 0.8354, 0.1771]], "relaxed_in": "r²SCAN", "before_relaxation": {"source": "a guess, made by putting other elements into another crystal's structure, and relaxing or resizing it with learned potentials", "space_group": "P-42_1m", "cell": {"a": 7.717, "c": 5.044}, "sites": [["Be", "4e", 0.1308, 0.6308, 0.0257], ["Ac", "4e", 0.3344, 0.8344, 0.4953], ["Si", "2a", 0, 0, 0], ["O", "2c", 0, 0.5, 0.1567], ["O", "4e", 0.1377, 0.6377, 0.7156], ["O", "8f", 0.0749, 0.835, 0.1728]]}}, "notes_on_the_results": {"notes": ["Through its 4 O, Be shares edges with 3 Ac, and corners with 1 Be (Be–O–Be 131°), 3 Ac and 2 Si. Through its 8 O, Ac shares a face with 1 Ac, edges with 3 Be and 4 Ac, and corners with 3 Be and 4 Si. Through its 4 O, Si shares corners with 4 Be and 8 Ac.", "The relaxed crystal is itself among the listed phases, one built by analogy with a form of Nd₂Be₂SiO₇.", "No moments survive from a start with parallel spins.", "The band gap is direct, at Γ."]}, "run_times": {"relaxation_and_ground_state": ["The learned potential PET-MAD, first guess at the structure, which DFT may not use (24 atoms): 14 s on 4 vCPUs (Intel Xeon).", "r²SCAN single point, 3 runs (24 atoms): from 33 s (24 k-points) to 2.0 min (45 k-points, spin-polarised) on 4 vCPUs (Intel Xeon), summing to 3.7 min.", "r²SCAN relaxation (24 atoms, 45 k-points, 8 steps): 66 s on 16 vCPUs (Intel Xeon).", "r²SCAN single point with band energies (24 atoms, 45 k-points, bands at 43 k-points): 24 s on 16 vCPUs (Intel Xeon).", "r²SCAN single point with band energies (24 atoms, 45 k-points, bands at 3 k-points): 48 s on 4 vCPUs (Intel Xeon).", "r²SCAN+SOC single point with band energies (24 atoms, 24 k-points, bands at 9 k-points): 2.5 min on 16 vCPUs (Intel Xeon).", "Together these used 83 vCPU-minutes."]}}